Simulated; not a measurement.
{"material": "amorphous La₀.₆Y₀.₄O₀.₉₁N₀.₃₉ on GaN", "family": "amorphous insulators on GaN and silicon carbide", "design": {"channel": "GaN", "host": "La", "guest": "Y", "share": 0.4, "nitrogen": 0.3}, "what": "one periodic stack of amorphous La₀.₆Y₀.₄O₀.₉₁N₀.₃₉ and GaN(0001), with two interfaces", "formula": "Ga120La26Y17H18N139O45", "method": "Quenched from the melt with the learned potential PET-MAD, and partly relaxed in r²SCAN with the channel's inner planes held. The barriers use this stack's line-up, HSE06 edges for the channel, and dielectric-dependent PBE0 edges for the vibrating glass. The channel is two mirrored halves, whose backs are capped with hydrogen and face each other across a gap.", "check_against_measurements": {"summary": "Barriers for holes were compared with 18 photoemission values from three groups, mostly of simple oxides on GaN. A change of insulator within one group's values was 0.63 eV off, against 1.03 eV for predicting no change, but among the metal oxides alone it was hardly better than predicting no change. Barriers for electrons failed the same check (1.6 eV off, no better than no change), and oxynitrides, the interface's own dipole and the other properties are unchecked.", "properties": {"barrier for holes": {"bar": "missed, with an error in a change of 0.63 eV, where 0.5 was allowed and predicting no change gives 1.03", "least_change_taken_as_resolved": "0.65 eV"}}, "failed": {"barrier for electrons": "an error in a change of 1.63 eV, against a bar of 0.50 and 1.60 for predicting no change"}}, "known_limit": "Against 12 measured cases on GaN and SiC, ten of this method's conduction edges were within about 0.8 eV, as often high as low. MgO's was about 3 eV too low, and that of an oxide of Al and Ti 1.5 eV too high. So a change in the barrier for electrons between insulators was no better than predicting none.", "caveats": ["By our own rule, a cell is partly crystallised if its cations' strongest Bragg peak is over half a perfect crystal's. Glassy ones have 0.15 to 0.4 of it, and some lie between.", "The hybrid's gaps of these glasses can miss those of real films by about 2 eV either way. Silica's is 9.9 eV against a measured 8.9 (Afanas'ev and Stesmans, 2000), and MgO's barriers on GaN are 2.3 eV for holes and 0.1 for electrons, against a measured 1.2 and 2.8 (Supardan and colleagues, 2019)."], "against_photoemission": "This very pair wasn't compared. In the check's La₂O₃ on GaN, the barrier for holes is 0.97 eV below one group's measured value. Nitrogen moves the valence edge, and this design may miss by another amount.", "quench_ps": 13.8, "partly_crystallised": false, "strongest_bragg_peak_of_the_cations": 0.35, "barriers_ev": {"electrons": 0.398, "holes": -0.457}, "r2scan_gap_at_one_k_point_ev": 1.496, "largest_force_left_ev_angstrom": 0.114, "structure_from_learned_potential": {"lattice_angstrom": [[9.567, 5.524, 0.0], [-9.567, 5.524, 0.0], [0.0, 0.0, 48.855]], "sites_fractional": [["Ga", 0.9978, 0.4969, 0.5757], ["Ga", 0.1786, 0.8346, 0.5745], ["Ga", 0.0045, 0.0034, 0.5685], ["Ga", 0.1808, 0.3481, 0.5803], ["Ga", 0.3415, 0.6691, 0.5694], ["Ga", 0.3263, 0.1635, 0.5775], ["Ga", 0.5086, 0.497, 0.5772], ["Ga", 0.6511, 0.8202, 0.5769], ["Ga", 0.5083, 0.0113, 0.5744], ["Ga", 0.6677, 0.3356, 0.5641], ["Ga", 0.8391, 0.6773, 0.5745], ["Ga", 0.8461, 0.1707, 0.5743], ["N", 0.1672, 0.6612, 0.5614], ["N", 0.3384, 0.0045, 0.5612], ["N", 0.1667, 0.1764, 0.5618], ["N", 0.3459, 0.503, 0.5617], ["N", 0.5011, 0.8422, 0.56], ["N", 0.4954, 0.3277, 0.5608], ["N", 0.6682, 0.6653, 0.5615], ["N", 0.8281, 0.9915, 0.5628], ["N", 0.6789, 0.1721, 0.5601], ["N", 0.8367, 0.5072, 0.5611], ["N", 0.0112, 0.838, 0.561], ["N", 0.0104, 0.339, 0.562], ["Ga", 0.1661, 0.6658, 0.5209], ["Ga", 0.3341, 0.0012, 0.5216], ["Ga", 0.1685, 0.1702, 0.5214], ["Ga", 0.3343, 0.4984, 0.5214], ["Ga", 0.501, 0.8351, 0.5204], ["Ga", 0.496, 0.3327, 0.5205], ["Ga", 0.6659, 0.6661, 0.5217], ["Ga", 0.8309, 0.9982, 0.5213], ["Ga", 0.6679, 0.1645, 0.5198], ["Ga", 0.8368, 0.5036, 0.5202], ["Ga", 0.0017, 0.8331, 0.5205], ["Ga", 0.0028, 0.3346, 0.522], ["N", 0.0, 0.5, 0.508], ["N", 0.1667, 0.8333, 0.508], ["N", 0.0, 0.0, 0.508], ["N", 0.1667, 0.3333, 0.508], ["N", 0.3333, 0.6667, 0.508], ["N", 0.3333, 0.1667, 0.508], ["N", 0.5, 0.5, 0.508], ["N", 0.6667, 0.8333, 0.508], ["N", 0.5, 0.0, 0.508], ["N", 0.6667, 0.3333, 0.508], ["N", 0.8333, 0.6667, 0.508], ["N", 0.8333, 0.1667, 0.508], ["Ga", 0.0, 0.5, 0.468], ["Ga", 0.1667, 0.8333, 0.468], ["Ga", 0.0, 0.0, 0.468], ["Ga", 0.1667, 0.3333, 0.468], ["Ga", 0.3333, 0.6667, 0.468], ["Ga", 0.3333, 0.1667, 0.468], ["Ga", 0.5, 0.5, 0.468], ["Ga", 0.6667, 0.8333, 0.468], ["Ga", 0.5, 0.0, 0.468], ["Ga", 0.6667, 0.3333, 0.468], ["Ga", 0.8333, 0.6667, 0.468], ["Ga", 0.8333, 0.1667, 0.468], ["N", 0.1667, 0.6667, 0.4549], ["N", 0.3333, 1.0, 0.4549], ["N", 0.1667, 0.1667, 0.4549], ["N", 0.3333, 0.5, 0.4549], ["N", 0.5, 0.8333, 0.4549], ["N", 0.5, 0.3333, 0.4549], ["N", 0.6667, 0.6667, 0.4549], ["N", 0.8333, 1.0, 0.4549], ["N", 0.6667, 0.1667, 0.4549], ["N", 0.8333, 0.5, 0.4549], ["N", 0.0, 0.8333, 0.4549], ["N", 1.0, 0.3333, 0.4549], ["Ga", 0.1667, 0.6667, 0.4148], ["Ga", 0.3333, 1.0, 0.4148], ["Ga", 0.1667, 0.1667, 0.4148], ["Ga", 0.3333, 0.5, 0.4148], ["Ga", 0.5, 0.8333, 0.4148], ["Ga", 0.5, 0.3333, 0.4148], ["Ga", 0.6667, 0.6667, 0.4148], ["Ga", 0.8333, 1.0, 0.4148], ["Ga", 0.6667, 0.1667, 0.4148], ["Ga", 0.8333, 0.5, 0.4148], ["Ga", 0.0, 0.8333, 0.4148], ["Ga", 1.0, 0.3333, 0.4148], ["N", 0.0, 0.5, 0.4017], ["N", 0.1667, 0.8333, 0.4017], ["N", 0.0, 0.0, 0.4017], ["N", 0.1667, 0.3333, 0.4017], ["N", 0.3333, 0.6667, 0.4017], ["N", 0.3333, 0.1667, 0.4017], ["N", 0.5, 0.5, 0.4017], ["N", 0.6667, 0.8333, 0.4017], ["N", 0.5, 0.0, 0.4017], ["N", 0.6667, 0.3333, 0.4017], ["N", 0.8333, 0.6667, 0.4017], ["N", 0.8333, 0.1667, 0.4017], ["Ga", 0.0, 0.5, 0.3617], ["Ga", 0.1667, 0.8333, 0.3617], ["Ga", 0.0, 0.0, 0.3617], ["Ga", 0.1667, 0.3333, 0.3617], ["Ga", 0.3333, 0.6667, 0.3617], ["Ga", 0.3333, 0.1667, 0.3617], ["Ga", 0.5, 0.5, 0.3617], ["Ga", 0.6667, 0.8333, 0.3617], ["Ga", 0.5, 0.0, 0.3617], ["Ga", 0.6667, 0.3333, 0.3617], ["Ga", 0.8333, 0.6667, 0.3617], ["Ga", 0.8333, 0.1667, 0.3617], ["N", 0.1667, 0.6667, 0.3486], ["N", 0.3333, 1.0, 0.3486], ["N", 0.1667, 0.1667, 0.3486], ["N", 0.3333, 0.5, 0.3486], ["N", 0.5, 0.8333, 0.3486], ["N", 0.5, 0.3333, 0.3486], ["N", 0.6667, 0.6667, 0.3486], ["N", 0.8333, 1.0, 0.3486], ["N", 0.6667, 0.1667, 0.3486], ["N", 0.8333, 0.5, 0.3486], ["N", 0.0, 0.8333, 0.3486], ["N", 1.0, 0.3333, 0.3486], ["H", 0.3333, 1.0, 0.3277], ["H", 0.1667, 0.1667, 0.3277], ["H", 0.3333, 0.5, 0.3277], ["H", 0.5, 0.8333, 0.3277], ["H", 0.6667, 0.6667, 0.3277], ["H", 0.6667, 0.1667, 0.3277], ["H", 0.8333, 0.5, 0.3277], ["H", 0.0, 0.8333, 0.3277], ["H", 1.0, 0.3333, 0.3277], ["Ga", 0.0035, 0.5192, 0.9991], ["Ga", 0.1615, 0.8484, 0.001], ["Ga", 0.0075, 0.9877, 0.9987], ["Ga", 0.1619, 0.3323, 0.9996], ["Ga", 0.3456, 0.668, 0.9978], ["Ga", 0.3299, 0.1672, 0.009], ["Ga", 0.4968, 0.4957, 0.9992], ["Ga", 0.6855, 0.8285, 0.0003], ["Ga", 0.5004, 0.9947, 0.9972], ["Ga", 0.6546, 0.3209, 0.9951], ["Ga", 0.8166, 0.6713, 0.0018], ["Ga", 0.8312, 0.1644, 0.9995], ["N", 0.1782, 0.6812, 0.0109], ["N", 0.339, 0.0017, 0.0136], ["N", 0.1613, 0.1669, 0.0139], ["N", 0.3296, 0.4971, 0.0124], ["N", 0.5119, 0.8345, 0.0108], ["N", 0.4996, 0.333, 0.0138], ["N", 0.6509, 0.6551, 0.0167], ["N", 0.8453, 0.0042, 0.0122], ["N", 0.663, 0.1616, 0.0123], ["N", 0.8242, 0.4992, 0.0097], ["N", 0.9899, 0.8213, 0.0166], ["N", 0.9974, 0.3424, 0.0112], ["Ga", 0.1688, 0.6685, 0.0523], ["Ga", 0.3349, 0.9982, 0.0542], ["Ga", 0.1633, 0.1666, 0.0542], ["Ga", 0.3337, 0.5, 0.0526], ["Ga", 0.5021, 0.8336, 0.052], ["Ga", 0.5033, 0.3365, 0.0538], ["Ga", 0.6649, 0.6655, 0.0549], ["Ga", 0.835, 0.0007, 0.0526], ["Ga", 0.6658, 0.1661, 0.0522], ["Ga", 0.8315, 0.4996, 0.0517], ["Ga", 0.9986, 0.8321, 0.0549], ["Ga", 0.9992, 0.3345, 0.0523], ["N", 0.0, 0.5, 0.0663], ["N", 0.1667, 0.8333, 0.0663], ["N", 0.0, 0.0, 0.0663], ["N", 0.1667, 0.3333, 0.0663], ["N", 0.3333, 0.6667, 0.0663], ["N", 0.3333, 0.1667, 0.0663], ["N", 0.5, 0.5, 0.0663], ["N", 0.6667, 0.8333, 0.0663], ["N", 0.5, 0.0, 0.0663], ["N", 0.6667, 0.3333, 0.0663], ["N", 0.8333, 0.6667, 0.0663], ["N", 0.8333, 0.1667, 0.0663], ["Ga", 0.0, 0.5, 0.1063], ["Ga", 0.1667, 0.8333, 0.1063], ["Ga", 0.0, 0.0, 0.1063], ["Ga", 0.1667, 0.3333, 0.1063], ["Ga", 0.3333, 0.6667, 0.1063], ["Ga", 0.3333, 0.1667, 0.1063], ["Ga", 0.5, 0.5, 0.1063], ["Ga", 0.6667, 0.8333, 0.1063], ["Ga", 0.5, 0.0, 0.1063], ["Ga", 0.6667, 0.3333, 0.1063], ["Ga", 0.8333, 0.6667, 0.1063], ["Ga", 0.8333, 0.1667, 0.1063], ["N", 0.1667, 0.6667, 0.1194], ["N", 0.3333, 1.0, 0.1194], ["N", 0.1667, 0.1667, 0.1194], ["N", 0.3333, 0.5, 0.1194], ["N", 0.5, 0.8333, 0.1194], ["N", 0.5, 0.3333, 0.1194], ["N", 0.6667, 0.6667, 0.1194], ["N", 0.8333, 1.0, 0.1194], ["N", 0.6667, 0.1667, 0.1194], ["N", 0.8333, 0.5, 0.1194], ["N", 0.0, 0.8333, 0.1194], ["N", 1.0, 0.3333, 0.1194], ["Ga", 0.1667, 0.6667, 0.1595], ["Ga", 0.3333, 1.0, 0.1595], ["Ga", 0.1667, 0.1667, 0.1595], ["Ga", 0.3333, 0.5, 0.1595], ["Ga", 0.5, 0.8333, 0.1595], ["Ga", 0.5, 0.3333, 0.1595], ["Ga", 0.6667, 0.6667, 0.1595], ["Ga", 0.8333, 1.0, 0.1595], ["Ga", 0.6667, 0.1667, 0.1595], ["Ga", 0.8333, 0.5, 0.1595], ["Ga", 0.0, 0.8333, 0.1595], ["Ga", 1.0, 0.3333, 0.1595], ["N", 0.0, 0.5, 0.1726], ["N", 0.1667, 0.8333, 0.1726], ["N", 0.0, 0.0, 0.1726], ["N", 0.1667, 0.3333, 0.1726], ["N", 0.3333, 0.6667, 0.1726], ["N", 0.3333, 0.1667, 0.1726], ["N", 0.5, 0.5, 0.1726], ["N", 0.6667, 0.8333, 0.1726], ["N", 0.5, 0.0, 0.1726], ["N", 0.6667, 0.3333, 0.1726], ["N", 0.8333, 0.6667, 0.1726], ["N", 0.8333, 0.1667, 0.1726], ["Ga", 0.0, 0.5, 0.2126], ["Ga", 0.1667, 0.8333, 0.2126], ["Ga", 0.0, 0.0, 0.2126], ["Ga", 0.1667, 0.3333, 0.2126], ["Ga", 0.3333, 0.6667, 0.2126], ["Ga", 0.3333, 0.1667, 0.2126], ["Ga", 0.5, 0.5, 0.2126], ["Ga", 0.6667, 0.8333, 0.2126], ["Ga", 0.5, 0.0, 0.2126], ["Ga", 0.6667, 0.3333, 0.2126], ["Ga", 0.8333, 0.6667, 0.2126], ["Ga", 0.8333, 0.1667, 0.2126], ["N", 0.1667, 0.6667, 0.2257], ["N", 0.3333, 1.0, 0.2257], ["N", 0.1667, 0.1667, 0.2257], ["N", 0.3333, 0.5, 0.2257], ["N", 0.5, 0.8333, 0.2257], ["N", 0.5, 0.3333, 0.2257], ["N", 0.6667, 0.6667, 0.2257], ["N", 0.8333, 1.0, 0.2257], ["N", 0.6667, 0.1667, 0.2257], ["N", 0.8333, 0.5, 0.2257], ["N", 0.0, 0.8333, 0.2257], ["N", 1.0, 0.3333, 0.2257], ["H", 0.3333, 1.0, 0.2466], ["H", 0.1667, 0.1667, 0.2466], ["H", 0.3333, 0.5, 0.2466], ["H", 0.5, 0.8333, 0.2466], ["H", 0.6667, 0.6667, 0.2466], ["H", 0.6667, 0.1667, 0.2466], ["H", 0.8333, 0.5, 0.2466], ["H", 0.0, 0.8333, 0.2466], ["H", 1.0, 0.3333, 0.2466], ["La", 0.7592, 0.5556, 0.7017], ["Y", 0.8824, 0.2283, 0.7006], ["O", 0.9699, 0.5948, 0.76], ["N", 0.2907, 0.1489, 0.6144], ["O", 0.0281, 0.6068, 0.8559], ["La", 0.6914, 0.9916, 0.6372], ["O", 0.8102, 0.694, 0.8441], ["O", 0.8205, 0.1632, 0.9618], ["O", 0.4635, 0.3508, 0.8467], ["La", 0.0606, 0.021, 0.6853], ["O", 0.8219, 0.5581, 0.9091], ["O", 0.0234, 0.3888, 0.73], ["O", 0.0023, 0.4286, 0.7976], ["Y", 0.233, 0.7064, 0.9372], ["Y", 0.6718, 0.6627, 0.6374], ["O", 0.9967, 0.7323, 0.7057], ["O", 0.7706, 0.5404, 0.6561], ["O", 0.9985, 0.8212, 0.7941], ["O", 0.8787, 0.8712, 0.9082], ["Y", 0.3304, 0.4512, 0.9338], ["N", 0.3339, 0.1019, 0.7793], ["O", 0.8608, 0.7199, 0.611], ["N", 0.4614, 0.5695, 0.669], ["La", 0.2396, 0.7798, 0.6959], ["O", 0.2762, 0.7925, 0.7864], ["O", 0.1519, 0.3243, 0.9616], ["O", 0.6379, 0.9542, 0.9034], ["O", 0.5453, 0.0631, 0.6109], ["Y", 0.8795, 0.9032, 0.8205], ["La", 0.571, 0.5883, 0.8604], ["La", 0.4572, 0.9655, 0.7618], ["La", 0.8887, 0.0786, 0.8869], ["O", 0.0339, 0.5682, 0.9606], ["La", 0.1828, 0.5228, 0.8643], ["Y", 0.8782, 0.2178, 0.8193], ["Y", 0.2218, 0.932, 0.8118], ["N", 0.6993, 0.0396, 0.7207], ["O", 0.9511, 0.4775, 0.613], ["La", 0.5844, 0.7912, 0.6991], ["N", 0.534, 0.5788, 0.9062], ["La", 0.9048, 0.5761, 0.8116], ["N", 0.2258, 0.4146, 0.6175], ["La", 0.1673, 0.5648, 0.7653], ["O", 0.5832, 0.2376, 0.8988], ["O", 0.3447, 0.6854, 0.7261], ["La", 0.5381, 0.9184, 0.8568], ["O", 0.6874, 0.4609, 0.7851], ["La", 0.8196, 0.3863, 0.8789], ["N", 0.4621, 0.8859, 0.6684], ["La", 0.626, 0.7723, 0.9331], ["La", 0.8012, 0.3476, 0.7565], ["O", 0.4928, 0.2107, 0.6584], ["N", 0.647, 0.3226, 0.721], ["O", 0.378, 0.0009, 0.7204], ["N", 0.9658, 0.1049, 0.7923], ["La", 0.3276, 0.0777, 0.9458], ["La", 0.2545, 0.4328, 0.705], ["Y", 0.6015, 0.42, 0.9278], ["La", 0.0134, 0.6857, 0.6395], ["O", 0.9933, 0.3012, 0.8587], ["O", 0.2066, 0.8097, 0.6108], ["La", 0.9931, 0.779, 0.8775], ["La", 0.6872, 0.3228, 0.631], ["O", 0.5095, 0.4963, 0.9616], ["O", 0.166, 0.9092, 0.6642], ["Y", 0.3588, 0.646, 0.6392], ["O", 0.3748, 0.6596, 0.9594], ["O", 0.1531, 0.577, 0.6622], ["N", 0.7849, 0.7824, 0.9703], ["Y", 0.5649, 0.1118, 0.6906], ["O", 0.2776, 0.2331, 0.6902], ["N", 0.5968, 0.2694, 0.9587], ["O", 0.7641, 0.3424, 0.8332], ["N", 0.3277, 0.3849, 0.7489], ["Y", 0.1663, 0.1718, 0.7708], ["O", 0.3511, 0.2638, 0.919], ["Y", 0.9951, 0.3637, 0.9433], ["N", 0.5681, 0.7677, 0.6125], ["Y", 0.3623, 0.3279, 0.6422], ["O", 0.0435, 0.0233, 0.7362], ["La", 0.8042, 0.9757, 0.7576], ["O", 0.1871, 0.8656, 0.9166], ["N", 0.126, 0.9562, 0.9712], ["La", 0.9487, 0.7716, 0.9428], ["O", 0.6734, 0.1434, 0.7843], ["O", 0.4545, 0.9577, 0.9586], ["N", 0.7398, 0.7194, 0.7354], ["O", 0.8524, 0.2488, 0.9099], ["La", 0.3635, 0.1628, 0.8742], ["La", 0.405, 0.2318, 0.729], ["O", 0.5445, 0.4622, 0.6133], ["Y", 0.9708, 0.7885, 0.7481], ["N", 0.177, 0.5169, 0.9125], ["La", 0.5436, 0.2461, 0.812], ["O", 0.7695, 0.855, 0.666], ["O", 0.0943, 0.9675, 0.8478], ["N", 0.7705, 0.23, 0.6633], ["O", 0.8699, 0.1746, 0.6114], ["N", 0.7737, 0.0067, 0.8461], ["O", 0.4204, 0.6745, 0.8514], ["La", 0.585, 0.5882, 0.7698], ["O", 0.6903, 0.8002, 0.7911], ["Y", 0.6494, 0.1264, 0.9336], ["Y", 0.0215, 0.349, 0.6385], ["Y", 0.3468, 0.0073, 0.6348], ["O", 0.0423, 0.229, 0.6756], ["N", 0.4144, 0.0385, 0.8408]]}, "structure_after_r2scan": {"lattice_angstrom": [[9.567, 5.524, 0.0], [-9.567, 5.524, 0.0], [0.0, 0.0, 48.855]], "sites_fractional": [["Ga", 0.9984, 0.4973, 0.5759], ["Ga", 0.177, 0.8297, 0.5745], ["Ga", 0.0061, 0.0033, 0.5703], ["Ga", 0.1777, 0.3485, 0.58], ["Ga", 0.3548, 0.6734, 0.575], ["Ga", 0.3215, 0.1612, 0.5773], ["Ga", 0.5038, 0.4936, 0.5771], ["Ga", 0.6472, 0.8184, 0.5763], ["Ga", 0.5051, 0.0109, 0.5738], ["Ga", 0.6684, 0.3363, 0.5644], ["Ga", 0.8356, 0.6762, 0.5746], ["Ga", 0.8429, 0.1683, 0.5745], ["N", 0.1732, 0.6593, 0.5624], ["N", 0.3345, 0.0023, 0.5611], ["N", 0.1647, 0.1764, 0.5613], ["N", 0.3446, 0.503, 0.5619], ["N", 0.5021, 0.8451, 0.5593], ["N", 0.495, 0.3261, 0.5609], ["N", 0.6649, 0.6629, 0.5614], ["N", 0.8283, 0.9899, 0.563], ["N", 0.6774, 0.1721, 0.56], ["N", 0.8369, 0.5081, 0.5608], ["N", 0.0097, 0.8362, 0.5614], ["N", 0.0063, 0.3369, 0.562], ["Ga", 0.1681, 0.6651, 0.5221], ["Ga", 0.3336, 0.0008, 0.5216], ["Ga", 0.1676, 0.1701, 0.5215], ["Ga", 0.3341, 0.4998, 0.5221], ["Ga", 0.4995, 0.8341, 0.5205], ["Ga", 0.4957, 0.3325, 0.5208], ["Ga", 0.6654, 0.6658, 0.5218], ["Ga", 0.8312, 0.9977, 0.5218], ["Ga", 0.6678, 0.1645, 0.52], ["Ga", 0.837, 0.504, 0.5204], ["Ga", 0.0018, 0.8334, 0.521], ["Ga", 0.0026, 0.3344, 0.5222], ["N", 0.0, 0.5, 0.508], ["N", 0.1667, 0.8333, 0.508], ["N", 0.0, 0.0, 0.508], ["N", 0.1667, 0.3333, 0.508], ["N", 0.3333, 0.6667, 0.508], ["N", 0.3333, 0.1667, 0.508], ["N", 0.5, 0.5, 0.508], ["N", 0.6667, 0.8333, 0.508], ["N", 0.5, 0.0, 0.508], ["N", 0.6667, 0.3333, 0.508], ["N", 0.8333, 0.6667, 0.508], ["N", 0.8333, 0.1667, 0.508], ["Ga", 0.0, 0.5, 0.468], ["Ga", 0.1667, 0.8333, 0.468], ["Ga", 0.0, 0.0, 0.468], ["Ga", 0.1667, 0.3333, 0.468], ["Ga", 0.3333, 0.6667, 0.468], ["Ga", 0.3333, 0.1667, 0.468], ["Ga", 0.5, 0.5, 0.468], ["Ga", 0.6667, 0.8333, 0.468], ["Ga", 0.5, 0.0, 0.468], ["Ga", 0.6667, 0.3333, 0.468], ["Ga", 0.8333, 0.6667, 0.468], ["Ga", 0.8333, 0.1667, 0.468], ["N", 0.1667, 0.6667, 0.4549], ["N", 0.3333, 1.0, 0.4549], ["N", 0.1667, 0.1667, 0.4549], ["N", 0.3333, 0.5, 0.4549], ["N", 0.5, 0.8333, 0.4549], ["N", 0.5, 0.3333, 0.4549], ["N", 0.6667, 0.6667, 0.4549], ["N", 0.8333, 1.0, 0.4549], ["N", 0.6667, 0.1667, 0.4549], ["N", 0.8333, 0.5, 0.4549], ["N", 0.0, 0.8333, 0.4549], ["N", 1.0, 0.3333, 0.4549], ["Ga", 0.1667, 0.6667, 0.4148], ["Ga", 0.3333, 1.0, 0.4148], ["Ga", 0.1667, 0.1667, 0.4148], ["Ga", 0.3333, 0.5, 0.4148], ["Ga", 0.5, 0.8333, 0.4148], ["Ga", 0.5, 0.3333, 0.4148], ["Ga", 0.6667, 0.6667, 0.4148], ["Ga", 0.8333, 1.0, 0.4148], ["Ga", 0.6667, 0.1667, 0.4148], ["Ga", 0.8333, 0.5, 0.4148], ["Ga", 0.0, 0.8333, 0.4148], ["Ga", 1.0, 0.3333, 0.4148], ["N", 0.0, 0.5, 0.4017], ["N", 0.1667, 0.8333, 0.4017], ["N", 0.0, 0.0, 0.4017], ["N", 0.1667, 0.3333, 0.4017], ["N", 0.3333, 0.6667, 0.4017], ["N", 0.3333, 0.1667, 0.4017], ["N", 0.5, 0.5, 0.4017], ["N", 0.6667, 0.8333, 0.4017], ["N", 0.5, 0.0, 0.4017], ["N", 0.6667, 0.3333, 0.4017], ["N", 0.8333, 0.6667, 0.4017], ["N", 0.8333, 0.1667, 0.4017], ["Ga", 0.0, 0.5, 0.3617], ["Ga", 0.1667, 0.8333, 0.3617], ["Ga", 0.0, 0.0, 0.3617], ["Ga", 0.1667, 0.3333, 0.3617], ["Ga", 0.3333, 0.6667, 0.3617], ["Ga", 0.3333, 0.1667, 0.3617], ["Ga", 0.5, 0.5, 0.3617], ["Ga", 0.6667, 0.8333, 0.3617], ["Ga", 0.5, 0.0, 0.3617], ["Ga", 0.6667, 0.3333, 0.3617], ["Ga", 0.8333, 0.6667, 0.3617], ["Ga", 0.8333, 0.1667, 0.3617], ["N", 0.1667, 0.6667, 0.3486], ["N", 0.3333, 1.0, 0.3486], ["N", 0.1667, 0.1667, 0.3486], ["N", 0.3333, 0.5, 0.3486], ["N", 0.5, 0.8333, 0.3486], ["N", 0.5, 0.3333, 0.3486], ["N", 0.6667, 0.6667, 0.3486], ["N", 0.8333, 1.0, 0.3486], ["N", 0.6667, 0.1667, 0.3486], ["N", 0.8333, 0.5, 0.3486], ["N", 0.0, 0.8333, 0.3486], ["N", 1.0, 0.3333, 0.3486], ["H", 0.3333, 1.0, 0.3277], ["H", 0.1667, 0.1667, 0.3277], ["H", 0.3333, 0.5, 0.3277], ["H", 0.5, 0.8333, 0.3277], ["H", 0.6667, 0.6667, 0.3277], ["H", 0.6667, 0.1667, 0.3277], ["H", 0.8333, 0.5, 0.3277], ["H", 0.0, 0.8333, 0.3277], ["H", 1.0, 0.3333, 0.3277], ["Ga", 0.0009, 0.5166, 0.9994], ["Ga", 0.159, 0.8462, 0.001], ["Ga", 0.0057, 0.9863, 0.9985], ["Ga", 0.1589, 0.3315, 0.9995], ["Ga", 0.3428, 0.6666, 0.9975], ["Ga", 0.3283, 0.1652, 0.008], ["Ga", 0.4937, 0.4938, 0.9988], ["Ga", 0.6828, 0.8263, 0.0], ["Ga", 0.4969, 0.9936, 0.9977], ["Ga", 0.6552, 0.3217, 0.9952], ["Ga", 0.8138, 0.6691, 0.0019], ["Ga", 0.8278, 0.1616, 0.9994], ["N", 0.1758, 0.6793, 0.011], ["N", 0.3359, 0.9999, 0.014], ["N", 0.1604, 0.1663, 0.0137], ["N", 0.3273, 0.4961, 0.0124], ["N", 0.5097, 0.833, 0.0108], ["N", 0.4976, 0.3314, 0.0135], ["N", 0.6478, 0.6531, 0.0167], ["N", 0.8428, 0.002, 0.0123], ["N", 0.6608, 0.1601, 0.0124], ["N", 0.824, 0.4992, 0.0104], ["N", 0.9875, 0.8204, 0.0166], ["N", 0.9941, 0.34, 0.0115], ["Ga", 0.1688, 0.6685, 0.0521], ["Ga", 0.3347, 0.9984, 0.0541], ["Ga", 0.1634, 0.1667, 0.0538], ["Ga", 0.3335, 0.4999, 0.0523], ["Ga", 0.502, 0.8334, 0.0518], ["Ga", 0.5028, 0.3362, 0.0533], ["Ga", 0.6645, 0.6652, 0.0548], ["Ga", 0.8349, 0.0005, 0.0524], ["Ga", 0.6655, 0.166, 0.0521], ["Ga", 0.8313, 0.4997, 0.0517], ["Ga", 0.9984, 0.832, 0.0547], ["Ga", 0.9987, 0.3343, 0.0522], ["N", 0.0, 0.5, 0.0663], ["N", 0.1667, 0.8333, 0.0663], ["N", 0.0, 0.0, 0.0663], ["N", 0.1667, 0.3333, 0.0663], ["N", 0.3333, 0.6667, 0.0663], ["N", 0.3333, 0.1667, 0.0663], ["N", 0.5, 0.5, 0.0663], ["N", 0.6667, 0.8333, 0.0663], ["N", 0.5, 0.0, 0.0663], ["N", 0.6667, 0.3333, 0.0663], ["N", 0.8333, 0.6667, 0.0663], ["N", 0.8333, 0.1667, 0.0663], ["Ga", 0.0, 0.5, 0.1063], ["Ga", 0.1667, 0.8333, 0.1063], ["Ga", 0.0, 0.0, 0.1063], ["Ga", 0.1667, 0.3333, 0.1063], ["Ga", 0.3333, 0.6667, 0.1063], ["Ga", 0.3333, 0.1667, 0.1063], ["Ga", 0.5, 0.5, 0.1063], ["Ga", 0.6667, 0.8333, 0.1063], ["Ga", 0.5, 0.0, 0.1063], ["Ga", 0.6667, 0.3333, 0.1063], ["Ga", 0.8333, 0.6667, 0.1063], ["Ga", 0.8333, 0.1667, 0.1063], ["N", 0.1667, 0.6667, 0.1194], ["N", 0.3333, 1.0, 0.1194], ["N", 0.1667, 0.1667, 0.1194], ["N", 0.3333, 0.5, 0.1194], ["N", 0.5, 0.8333, 0.1194], ["N", 0.5, 0.3333, 0.1194], ["N", 0.6667, 0.6667, 0.1194], ["N", 0.8333, 1.0, 0.1194], ["N", 0.6667, 0.1667, 0.1194], ["N", 0.8333, 0.5, 0.1194], ["N", 0.0, 0.8333, 0.1194], ["N", 1.0, 0.3333, 0.1194], ["Ga", 0.1667, 0.6667, 0.1595], ["Ga", 0.3333, 1.0, 0.1595], ["Ga", 0.1667, 0.1667, 0.1595], ["Ga", 0.3333, 0.5, 0.1595], ["Ga", 0.5, 0.8333, 0.1595], ["Ga", 0.5, 0.3333, 0.1595], ["Ga", 0.6667, 0.6667, 0.1595], ["Ga", 0.8333, 1.0, 0.1595], ["Ga", 0.6667, 0.1667, 0.1595], ["Ga", 0.8333, 0.5, 0.1595], ["Ga", 0.0, 0.8333, 0.1595], ["Ga", 1.0, 0.3333, 0.1595], ["N", 0.0, 0.5, 0.1726], ["N", 0.1667, 0.8333, 0.1726], ["N", 0.0, 0.0, 0.1726], ["N", 0.1667, 0.3333, 0.1726], ["N", 0.3333, 0.6667, 0.1726], ["N", 0.3333, 0.1667, 0.1726], ["N", 0.5, 0.5, 0.1726], ["N", 0.6667, 0.8333, 0.1726], ["N", 0.5, 0.0, 0.1726], ["N", 0.6667, 0.3333, 0.1726], ["N", 0.8333, 0.6667, 0.1726], ["N", 0.8333, 0.1667, 0.1726], ["Ga", 0.0, 0.5, 0.2126], ["Ga", 0.1667, 0.8333, 0.2126], ["Ga", 0.0, 0.0, 0.2126], ["Ga", 0.1667, 0.3333, 0.2126], ["Ga", 0.3333, 0.6667, 0.2126], ["Ga", 0.3333, 0.1667, 0.2126], ["Ga", 0.5, 0.5, 0.2126], ["Ga", 0.6667, 0.8333, 0.2126], ["Ga", 0.5, 0.0, 0.2126], ["Ga", 0.6667, 0.3333, 0.2126], ["Ga", 0.8333, 0.6667, 0.2126], ["Ga", 0.8333, 0.1667, 0.2126], ["N", 0.1667, 0.6667, 0.2257], ["N", 0.3333, 1.0, 0.2257], ["N", 0.1667, 0.1667, 0.2257], ["N", 0.3333, 0.5, 0.2257], ["N", 0.5, 0.8333, 0.2257], ["N", 0.5, 0.3333, 0.2257], ["N", 0.6667, 0.6667, 0.2257], ["N", 0.8333, 1.0, 0.2257], ["N", 0.6667, 0.1667, 0.2257], ["N", 0.8333, 0.5, 0.2257], ["N", 0.0, 0.8333, 0.2257], ["N", 1.0, 0.3333, 0.2257], ["H", 0.3333, 1.0, 0.2466], ["H", 0.1667, 0.1667, 0.2466], ["H", 0.3333, 0.5, 0.2466], ["H", 0.5, 0.8333, 0.2466], ["H", 0.6667, 0.6667, 0.2466], ["H", 0.6667, 0.1667, 0.2466], ["H", 0.8333, 0.5, 0.2466], ["H", 0.0, 0.8333, 0.2466], ["H", 1.0, 0.3333, 0.2466], ["La", 0.7536, 0.5482, 0.7039], ["Y", 0.8633, 0.2083, 0.6995], ["O", 0.9345, 0.5802, 0.7554], ["N", 0.2716, 0.1392, 0.6137], ["O", 0.0051, 0.5953, 0.8543], ["La", 0.6693, 0.9847, 0.6373], ["O", 0.7848, 0.6789, 0.8436], ["O", 0.8154, 0.156, 0.9619], ["O", 0.4387, 0.3324, 0.8463], ["La", 0.042, 0.0018, 0.6864], ["O", 0.8066, 0.5496, 0.9077], ["O", 0.9986, 0.3767, 0.7278], ["O", 0.9699, 0.4122, 0.7948], ["Y", 0.222, 0.6972, 0.9368], ["Y", 0.6508, 0.652, 0.638], ["O", 0.9861, 0.7541, 0.7054], ["O", 0.7556, 0.5389, 0.6572], ["O", 0.9711, 0.8061, 0.7943], ["O", 0.8664, 0.8622, 0.909], ["Y", 0.3199, 0.4448, 0.9332], ["N", 0.3029, 0.085, 0.7795], ["O", 0.8427, 0.7147, 0.6111], ["N", 0.4402, 0.5626, 0.6689], ["La", 0.2214, 0.7749, 0.6958], ["O", 0.2379, 0.7729, 0.7858], ["O", 0.1432, 0.3242, 0.9619], ["O", 0.6239, 0.9457, 0.9038], ["O", 0.533, 0.0611, 0.6103], ["Y", 0.856, 0.8908, 0.8209], ["La", 0.5458, 0.572, 0.8589], ["La", 0.4221, 0.9396, 0.7604], ["La", 0.8735, 0.0693, 0.8862], ["O", 0.0265, 0.5634, 0.961], ["La", 0.1622, 0.5157, 0.864], ["Y", 0.8569, 0.2062, 0.819], ["Y", 0.1938, 0.9158, 0.8117], ["N", 0.6762, 0.0308, 0.7199], ["O", 0.9385, 0.4723, 0.6125], ["La", 0.5666, 0.7791, 0.7], ["N", 0.5199, 0.5716, 0.9052], ["La", 0.8753, 0.5599, 0.8103], ["N", 0.2111, 0.4096, 0.6172], ["La", 0.1392, 0.5498, 0.7633], ["O", 0.5626, 0.2213, 0.8996], ["O", 0.3335, 0.705, 0.7294], ["La", 0.5178, 0.9084, 0.8579], ["O", 0.6568, 0.4415, 0.7854], ["La", 0.7975, 0.3718, 0.8782], ["N", 0.44, 0.8781, 0.6671], ["La", 0.619, 0.7632, 0.932], ["La", 0.7747, 0.3251, 0.7556], ["O", 0.474, 0.2039, 0.6577], ["N", 0.6228, 0.312, 0.7211], ["O", 0.3524, 0.9944, 0.7195], ["N", 0.939, 0.0898, 0.7922], ["La", 0.3132, 0.0644, 0.9431], ["La", 0.2298, 0.4134, 0.7037], ["Y", 0.5866, 0.4089, 0.9266], ["La", 0.9967, 0.6797, 0.6391], ["O", 0.9794, 0.2917, 0.8573], ["O", 0.1962, 0.8009, 0.611], ["La", 0.9658, 0.7624, 0.8766], ["La", 0.6717, 0.3187, 0.632], ["O", 0.4977, 0.489, 0.9613], ["O", 0.1503, 0.9019, 0.6627], ["Y", 0.3367, 0.6395, 0.6401], ["O", 0.3668, 0.6577, 0.9593], ["O", 0.1308, 0.5677, 0.6624], ["N", 0.7793, 0.776, 0.9706], ["Y", 0.5455, 0.1057, 0.691], ["O", 0.2599, 0.2241, 0.6908], ["N", 0.612, 0.2813, 0.9585], ["O", 0.7395, 0.3239, 0.8327], ["N", 0.2977, 0.378, 0.7489], ["Y", 0.1379, 0.1604, 0.7704], ["O", 0.3336, 0.2549, 0.9191], ["Y", 0.9834, 0.3581, 0.9429], ["N", 0.5314, 0.748, 0.6094], ["Y", 0.342, 0.3158, 0.642], ["O", 0.0146, 0.0158, 0.7363], ["La", 0.7694, 0.9655, 0.7596], ["O", 0.173, 0.8547, 0.916], ["N", 0.1247, 0.9543, 0.9714], ["La", 0.9399, 0.7634, 0.943], ["O", 0.6464, 0.1176, 0.7832], ["O", 0.4497, 0.9617, 0.9597], ["N", 0.7104, 0.7025, 0.7349], ["O", 0.8411, 0.2428, 0.9095], ["La", 0.3326, 0.143, 0.8731], ["La", 0.3843, 0.2231, 0.7303], ["O", 0.5285, 0.4541, 0.6135], ["Y", 0.9458, 0.7841, 0.7488], ["N", 0.1633, 0.5097, 0.9125], ["La", 0.5173, 0.2263, 0.8114], ["O", 0.7448, 0.8477, 0.665], ["O", 0.0668, 0.9575, 0.8482], ["N", 0.7491, 0.2169, 0.6632], ["O", 0.856, 0.1644, 0.6115], ["N", 0.7534, 0.997, 0.8466], ["O", 0.3989, 0.6653, 0.8512], ["La", 0.5573, 0.5727, 0.7698], ["O", 0.6651, 0.7838, 0.7919], ["Y", 0.6421, 0.1226, 0.934], ["Y", 0.0058, 0.3406, 0.6381], ["Y", 0.3328, 0.999, 0.6344], ["O", 0.0271, 0.2201, 0.6741], ["N", 0.3864, 0.0214, 0.8411]]}, "definitions": "The barrier for holes is the channel's valence edge less the insulator's, and that for electrons is the insulator's conduction edge less the channel's. By our own rule, the glass's valence edge passes over one filled level for every 20 anions, which in oxides usually puts it 0.2 to 0.7 eV under the highest, and with nitrogen can put it further. Its conduction edge passes over up to as many empty levels that are spread over fewer than ten atoms.", "run_times": ["r²SCAN and HSE06 on the channel's crystal (4 atoms): 11 s on 16 vCPUs (Intel Xeon).", "melt, quench and vibrations of the glass with PET-MAD, 6 runs (92 atoms): 1,525 to 1,939 s each on 4 vCPUs (AMD EPYC).", "r²SCAN relaxation of the glass in the DFT code, 6 runs (92 atoms): 209 to 1,640 s each on 16 vCPUs (AMD EPYC, Intel Xeon).", "levels of the glass in the DFT code, once with HSE06 and twice with dielectric-dependent PBE0, 6 runs (92 atoms): 271 to 1,135 s each on 16 vCPUs (AMD EPYC, Intel Xeon).", "melt and quench of the insulator on the channel with PET-MAD, 10 runs (275 atoms): 902 to 1,723 s each on 16 vCPUs (AMD EPYC).", "r²SCAN relaxation of the stack in the DFT code, 10 runs (365 atoms): 651 to 1,930 s each on 16 vCPUs (AMD EPYC, Intel Xeon)."]}